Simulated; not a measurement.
{"formula": "BaSrPd2In2", "space_group": "P-3m1", "property": "electric field gradients and quadrupole couplings", "method": {"name": "r²SCAN", "program": "our DFT code", "known_error": "In our tests on 74 crystals, 83 quadrupole couplings of various elements lay typically 10% from the measured ones, and within 25% four times in five, though small ones can be far off."}, "notes": ["The gradients are for atoms at rest. Vzz is the tensor's principal value of largest size. A coupling is the size of eQVzz/h, for the isotope's tabulated quadrupole moment Q (Stone, IAEA, INDC(NDS)-0833, 2021).", "Spin–orbit coupling is left out, which can move the gradients at and beside In. In our tests it moved some heavy elements' by next to nothing, and Bi's in Bi₂Se₃ by over half.", "The gradient at Pd is what is left of large parts that cancel. In our repeats of gradients over 0.3 × 10²¹ V/m² that passed our other checks, our DFT code's and VASP's sizes differed by over a quarter at 3 of 36 sites of Pd and 12 of 55 of Pt."], "caution": "Some of these results are doubtful; see the notes after them.", "structure": {"cell": {"a": 4.706, "c": 8.934}, "sites": [["Ba", "1a", 0, 0, 0], ["Sr", "1b", 0, 0, 0.5], ["Pd", "2d", "1/3", "2/3", 0.2724], ["In", "2d", "1/3", "2/3", 0.7312]], "relaxed_in": "r²SCAN", "starting_structure": "a calculated one from the Alexandria database"}, "values": {"sites": {"Ba": {"Vzz_1e21_V_per_m2": -8.87, "asymmetry": 0.0, "isotope": "137Ba", "quadrupole_coupling_size_MHz": 50.6, "highest_NQR_line_MHz": 25.3}, "Sr": {"Vzz_1e21_V_per_m2": -2.38, "asymmetry": 0.0, "isotope": "87Sr", "quadrupole_coupling_size_MHz": 17.6, "highest_NQR_line_MHz": 2.93}, "Pd": {"Vzz_1e21_V_per_m2": 6.63, "asymmetry": 0.0, "isotope": "105Pd", "quadrupole_coupling_size_MHz": 106, "highest_NQR_line_MHz": 31.7}, "In": {"Vzz_1e21_V_per_m2": 21.4, "asymmetry": 0.0, "Vzz_axis": "along c", "isotope": "115In", "quadrupole_coupling_size_MHz": 400, "highest_NQR_line_MHz": 66.7}}}, "ground_state": {"method": "r²SCAN", "program": "our DFT code", "energy_above_hull_meV_per_atom": 82, "magnetic_order": "none"}, "notes_on_the_results": {"notes": ["By Löwdin's projections, In's p orbital along the axis of Vzz holds 0.56 electrons, and the two across it 0.75 each on average. These counts move charge from anions to cations, so they compare only between sites with like neighbours, and to about 0.03 electron. In our tests an imbalance of under 0.2 electron followed the gradient poorly.", "At Ba, Sr and Pd, a coarser mesh of k-points may change the gradient by up to a quarter, or by 0.04 × 10²¹ V/m² where it is small."]}, "run_times": {"this_property": ["Our DFT code, r²SCAN single point with electric field gradients (6 atoms, 2,700 k-points): 7 s on 16 vCPUs (AMD EPYC).", "Our DFT code, r²SCAN single point with electric field gradients (6 atoms, 1,344 k-points): 21 s on 4 vCPUs (AMD EPYC).", "Our DFT code, r²SCAN single point (6 atoms, 576 k-points): 18 s on 4 vCPUs (AMD EPYC).", "Together these used 4.5 vCPU-minutes."]}}